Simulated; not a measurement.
{"formula": "Y8As3PTe3", "space_group": "R-3m", "property": "Bader charges", "method": {"name": "r²SCAN+rVV10, with Bader's analysis of the density", "program": "our DFT code", "known_error": "In our tests on over 100 crystals, our DFT code's and VASP's mean charges of an element differed by 0.01 e in the median, and by about 0.3 e at most, in perchlorates, where our DFT code's match a calculation with all the electrons."}, "notes": ["Sites are numbered by element in the order of the structure's list, and are given only where an element's atoms differ by 0.05 e or more.", "A Bader charge is not an oxidation state: in a salt it's usually smaller, and in an alloy it also counts how the atoms share the space.", "Our own script averages the atoms' charges, and gives any maximum of the density on a bond between two like atoms of a non-metal or metalloid to those atoms.", "Electrons between the atoms, as in an electride, count as an atom's unless the density has a maximum there.", "The values leave out spin–orbit coupling."], "structure": {"cell": {"a": 8.269, "c": 20.895}, "sites": [["Y", "6c", 0, 0, 0.239], ["Y", "18h", 0.1651, 0.8349, 0.5733], ["As", "9d", 0.5, 0, 0.5], ["P", "3b", 0, 0, 0.5], ["Te", "9e", 0.5, 0, 0]], "relaxed_in": "r²SCAN+rVV10", "starting_structure": "a calculated one from the Alexandria database"}, "values": {"mean_charges_e": {"Y": 1.62, "As": -2.09, "P": -2.07, "Te": -1.54}, "charges_of_unlike_sites_e": {"Y1": 1.74, "Y2": 1.58}, "mean_basin_volumes_Å3": {"Y": 19.1, "As": 35.0, "P": 31.7, "Te": 41.1}}, "ground_state": {"method": "r²SCAN+rVV10", "program": "our DFT code", "energy_above_hull_meV_per_atom": 66, "magnetic_order": "none"}, "run_times": {"this_property": ["Our DFT code, r²SCAN+rVV10 single point with Bader charges (15 atoms, 6×6×6 k-mesh): 21 s on 16 vCPUs (Intel Xeon)."]}}